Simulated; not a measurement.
{"formula": "CsNiCl3", "space_group": "P6_3/mmc", "property": "dielectric response", "method": {"name": "r²SCAN+U+rVV10 (U = 2.4 eV on Ni) finite displacements for the vibrations and the Born charges, by forces and Berry phases, and HSE06 perturbation theory for the electronic permittivity, at 0 K, in its magnetic order and averaged over that order's domains", "program": "dft", "known_error": "In our tests of this method on magnetic insulators in which HSE06 gave a value, most of them with a U, the electronic permittivity was typically 5% from the measured one (12 crystals, whose mean errors reached 10%), and the static one typically 7% (15, many measured at room temperature, whose mean errors reached 21%)."}, "notes": ["The indices and the reflectance, at normal incidence, hold well below the gap and above the vibrations, and the polarisability is by Clausius and Mossotti's relation. A single permittivity is a mean over directions, and the single index and the reflectance follow from the mean electronic permittivity. The principal indices are listed lowest first, and the birefringence is their spread.", "Tensors have x along a and y in the plane of a and b, and a Born tensor is that of the atom at its site's listed position, with a row for each direction of the field.", "The listed frequencies are harmonic, at Γ and transverse, with each degenerate set given once. Stability away from Γ wasn't calculated.", "The remaining notes are on the crystal's structure and ground state.", "In our tests on five chlorides and bromides, the gap in r²SCAN with a U was up to 1.5 eV too narrow.", "r²SCAN+U+rVV10 can choose the wrong magnetic order, or give one to a crystal that really has none."], "caution": "Some of these results are doubtful; see the notes after them.", "structure": {"cell": {"a": 7.114, "c": 5.914}, "sites": [["Cs", "2c", "1/3", "2/3", 0.25], ["Ni", "2a", 0, 0, 0], ["Cl", "6h", 0.845, 0.69, 0.25]], "relaxed_in": "r²SCAN+U+rVV10 (U = 2.4 eV on Ni)", "starting_structure": "a measured one from the Crystallography Open Database"}, "values": {"static_permittivity": 6.06, "electronic_permittivity": 3.04, "ionic_permittivity": 3.03, "refractive_index": 1.74, "principal_refractive_indices": [1.715, 1.715, 1.796], "birefringence": 0.082, "reflectance_below_the_gap": 0.073, "electronic_polarisability_Å3_per_formula_unit": 12.5, "static_permittivity_tensor": [[5.36, 0, 0], [0, 5.36, 0], [0, 0, 7.46]], "electronic_permittivity_tensor": [[2.94, 0, 0], [0, 2.94, 0], [0, 0, 3.23]], "born_charges_e": [{"site": "Cs", "mean": 1.39, "tensor": [[1.46, 0, 0], [0, 1.46, 0], [0, 0, 1.26]]}, {"site": "Ni", "mean": 1.8, "tensor": [[1.48, 0, 0], [0, 1.48, 0], [0, 0, 2.43]]}, {"site": "Cl", "mean": -1.06, "tensor": [[-0.7, 0, 0], [0, -1.26, 0], [0, 0, -1.23]]}], "infrared_active_frequencies_cm-1": [56, 78, 178, 197, 254], "permittivity_that_each_adds": [0.68, 1.11, 0.1, 0.73, 0.4], "other_optical_frequencies_cm-1": [47, 58, 85, 135, 140, 141, 148, 187, 196, 205, 234, 271, 284], "highest_polar_longitudinal_frequency_cm-1": 281}, "measured": ["The measured refractive index is 1.812, for light polarised along c, on a powder (Swanson et al., NBS Monograph 25, Section 6, 1968).", "The measured refractive index is 1.711, for light polarised in the basal plane, on a powder (Swanson et al., NBS Monograph 25, Section 6, 1968).", "An index that is measured with visible or near-infrared light lies above its long-wavelength limit, and the more so the nearer the light is to the gap.", "Measured: highest zone-centre phonon 258.1 cm⁻¹ (powder, Raman at room temperature)."], "ground_state": {"method": "r²SCAN+U+rVV10", "program": "dft", "energy_above_hull_meV_per_atom": 0, "magnetic_order": "antiferromagnetic"}, "notes_on_the_results": {"notes": ["Those differ slightly, which adds to the error of any difference between the runs, and can by itself fail a check.", "Perturbation theory here doesn't take r²SCAN with spin, so the electronic permittivity is HSE06's, on the same structure. The field's k-mesh was a little too coarse. So HSE06's response is corrected by half of the change that PBEsol+U shows from that mesh to a converged one, since HSE06's electronic permittivity changed by about that share in our tests. Uncorrected, the mean electronic permittivity is 3.02.", "Of the 3.03 that the ions add to the mean permittivity, 1.11 comes from the vibration at 78 cm⁻¹ (kinetic energy 54% Cs, 27% Cl and 19% Ni), 0.73 from that at 197 cm⁻¹ (62% Ni and 38% Cl) and 0.68 from that at 56 cm⁻¹ (55% Cs, 26% Cl and 18% Ni). The polar vibrations' mean frequency, weighted by what each adds and taken over inverse squares, is 84 cm⁻¹.", "The lowest optical vibration's kinetic energy is 100% Cs, and the highest one's 53% Cl and 47% Ni.", "The structure's symmetry forbids piezoelectricity.", "For comparison, the crystal was relaxed again and calculated wholly in PBEsol, with a U of 6.2 eV on Ni, without dispersion forces. Its volume there is 0.4% larger. Its gap on the k-mesh is then 3.12 eV. That gives a mean electronic permittivity of 3.25 and a static one of 7.70, with the lowest vibration at 38 cm⁻¹. That relaxation, and any run in PBEsol with phonons or Berry phases, count in this record's times, but not in its values."]}, "run_times": {"this_property": ["r²SCAN+U+rVV10 finite-difference Γ-point phonons with their ground state (20 atoms, 16 k-points, spin-polarised): 2.2 min on 16 vCPUs (AMD EPYC).", "r²SCAN+U+rVV10 single point with Berry-phase polarisation, 13 runs (20 atoms, 32 k-points, spin-polarised): 12 to 24 s each on 16 vCPUs (AMD EPYC), summing to 4.5 min.", "HSE06 single point (20 atoms, 6 k-points, spin-polarised): 19 s on 16 vCPUs (AMD EPYC).", "HSE06 DFPT permittivity and Born charges with their ground state (20 atoms, 6 k-points, spin-polarised): 13 min on 32 vCPUs (AMD EPYC).", "PBEsol+U single point (20 atoms, 16 k-points, spin-polarised): 20 s on 4 vCPUs (AMD EPYC).", "PBEsol+U single point (20 atoms, 80 k-points, spin-polarised): 13 s on 16 vCPUs (AMD EPYC).", "PBEsol+U single point (20 atoms, 80 k-points, spin-polarised): 13 s on 16 vCPUs (AMD EPYC).", "PBEsol+U single point with band energies, 2 runs (20 atoms, 80 k-points, spin-polarised): 22 s (bands at 28 k-points) and 29 s (bands at 58 k-points) on 16 vCPUs (AMD EPYC).", "PBEsol+U DFPT permittivity and Born charges with their ground state (20 atoms, 6 k-points, spin-polarised): 46 s on 16 vCPUs (AMD EPYC).", "PBEsol+U DFPT permittivity and Born charges with their ground state (20 atoms, 16 k-points, further k-points of its own for the field's response, spin-polarised): 41 s on 16 vCPUs (AMD EPYC).", "PBEsol+U relaxation (20 atoms, 16 k-points, spin-polarised, 5 steps): 13 s on 16 vCPUs (AMD EPYC).", "PBEsol+U single point with band energies, 2 runs (20 atoms, 80 k-points, spin-polarised): 20 s (bands at 28 k-points) and 33 s (bands at 58 k-points) on 16 vCPUs (AMD EPYC).", "PBEsol+U DFPT Γ-point phonons, permittivity and Born charges with their ground state (20 atoms, 16 k-points, further k-points of its own for the field's response, spin-polarised): 86 s on 16 vCPUs (AMD EPYC).", "Together these used 10 vCPU-hours."]}}